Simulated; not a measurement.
{"formula": "Ca2RhPt3Sb4", "space_group": "P-4m2", "property": "plasma frequency and Fermi velocity", "method": {"name": "r²SCAN", "program": "The DFT code and BoltzTraP2 26.3.1", "known_error": "In our tests on 28 metals, its plasma frequencies missed the measured ones by 13% in the median and were mostly too high, most of all in the magnets Fe and FeSn, at 1.7 and 2.6 times the measured."}, "notes": ["BoltzTraP2 interpolated the bands from 3969 irreducible k-points. The sums over the Fermi surface are at 300 K, without spin–orbit coupling. The plasma frequency is Drude's, unscreened. All electrons are taken to have one mean free path λ, which isn't calculated. Correlations that make electrons heavier are left out."], "values": {"plasma_frequency_eV": 3.91, "rms_fermi_velocity_1e5_m_per_s": 4.72, "resistivity_times_mean_free_path_1e-16_ohm_m2": 16.9, "lowest_plasma_frequency_eV": 3.07, "highest_plasma_frequency_eV": 4.27, "resistivity_times_mean_free_path_along_best_axis_1e-16_ohm_m2": 13.6, "resistivity_times_mean_free_path_along_worst_axis_1e-16_ohm_m2": 32.6}, "structure": {"cell": {"a": 4.57, "c": 10.719}, "sites": [["Ca", "2g", 0, 0.5, 0.2351], ["Rh", "1a", 0, 0, 0], ["Pt", "1b", 0.5, 0.5, 0], ["Pt", "2g", 0, 0.5, 0.6328], ["Sb", "1c", 0.5, 0.5, 0.5], ["Sb", "1d", 0, 0, 0.5], ["Sb", "2g", 0, 0.5, 0.8741]], "relaxed_in": "r²SCAN", "starting_structure": "a calculated one from the Alexandria database"}, "ground_state": {"method": "r²SCAN", "program": "dft", "energy_above_hull_meV_per_atom": 105, "magnetic_order": "none"}, "notes_on_the_results": {"notes": ["The plasma frequency is 4.27 eV in the ab plane and 3.07 along c, with a root mean square of 3.91. On their own k-mesh, these sums have 0.59 states per eV and atom at the Fermi level.", "The resistivity times λ is 13.6 × 10⁻¹⁶ Ω m² in the ab plane and 32.6 along c, with a harmonic mean of 16.9."]}, "run_times": {"this_property": ["r²SCAN single point with band energies (10 atoms, 196 k-points, bands at 40 k-points): 49 s on 4 vCPUs (Intel Xeon).", "r²SCAN single point with band energies, 13 runs (10 atoms, 196 k-points): from 40 s (bands at 228 k-points) to 94 s (bands at 1,323 k-points) on 16 vCPUs (Intel Xeon), summing to 14 min.", "BoltzTraP2, band interpolation and Boltzmann transport, 5 runs (10 atoms): from 4 s (5 bands, 40 irreducible k-points) to 18 s (6 bands, 1,470 irreducible k-points) on 4 vCPUs (AMD EPYC), summing to 39 s.", "BoltzTraP2, band interpolation and Boltzmann transport (10 atoms, 6 bands, 3,969 irreducible k-points): 84 s on 32 vCPUs (AMD EPYC).", "Together these used 4.6 vCPU-hours."]}}